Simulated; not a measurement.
{"material": "amorphous SnO₂", "defect": "interstitial H", "method": "These results are calculated by density functional theory, in the hybrid HSE06 unless a key names another functional. The film is modelled by 6 periodic cells, with no surface, which were chosen from 8 for a low energy and a wide gap. First the learned potential PET-MAD-S 1.6 quenched them from the melt at about 60 K/ps, with springs to keep hot anions from pairing. r²SCAN then aged each by keeping whichever of over 100 local disturbances lowered it, and r²SCAN+rVV10 relaxed it to zero stress. Plain r²SCAN then relaxed its atoms once more. Each site is a random hollow of a cell. The film only relaxes about the defect, and isn't melted or annealed with it, so an impurity that was there during growth may be bonded otherwise. The search can move the defect by a bond or more, and to another place at each charge. Our plane-wave PAW DFT code relaxed each charge at fixed volume and spin, first in r²SCAN (500 eV) from distorted starts and from the neighbouring charges' structures, and then in HSE06 (450 eV) from the best of those, at the k-point (¼, ¼, ¼), with Γ too for the band edges. Spin–orbit coupling and zero-point motion are left out. Charged cells have Kumagai and Oba's correction, and vertical levels that of Gake et al., both in our own code, with the film's dielectric constants from perturbation theory in r²SCAN, at Γ in one to three of its cells.", "known_error": "In our tests, mostly on vacancies, H and main-group guests in oxides and nitrides, a site's thermodynamic level in HSE06 moved by 0.05 eV in VASP at the same structures (root mean square), by 0.2 in a cell four times as large, and by 0.2 with 60% more starts, which moved a mean of six sites by 0.1. Most hardly moved, and a few by 1 eV or more. Those starts moved HSE06's vertical levels by 0.4 eV, and formation energies in both HSE06 and r²SCAN by 0.2, apart from two sites in Si₃N₄. Where we compared them, HSE06's gaps of such cells lay from about 1.5 eV under measured ones (SiO₂ and AlN) to about 1 over (Nb₂O₅), so whether a level near an edge is in a real film's gap isn't settled.", "check_against_measurements": "In HSE06, eleven vertical levels in amorphous oxides were 0.9 eV from measured absorption, photoemission and detrapping energies (root mean square), which misses our bar of 0.6, though an absorption also has the attraction that these leave out. The error in a change was 1.2 eV, against 2.1 for predicting none. HSE06's thermodynamic levels in two silicate glasses failed against redox potentials in melts: under 80% of pairs were in order, and changes were worse than predicting none. A melt compensates each charge and these cells don't, and the errors follow the defect's charge, by about 1 eV for each unit.", "definitions": "A level is the Fermi level at which two relaxed charges are equal in energy, whatever barrier lies between them. A vertical level keeps the atoms of its first charge, and has no attraction between electron and hole. Each method's edges are its own highest filled and lowest empty levels of the same cell with nothing added. They can be tail states, and they and the film's own traps can lie on the miscoordinated atoms that a fast quench leaves. U is the level at which a charge gains an electron less that at which it loses one. It is given only at sites where every carrier is on or beside the defect, so its mean needn't be the difference of the mean levels. A carrier counts as spread if under about half of it lies in a sphere of 15 atoms' volume. So small a cell can't hold a shallow, hydrogen-like state. A state with no unpaired electron is spin-restricted. Each method has its own state of each charge, which is the lowest that it found, except that one with a spread carrier has to be 0.7 eV lower to count, and one with a carrier trapped elsewhere 0.5 eV. Charges that weren't tried can be lower, as the film itself can trap further carriers. A bond is any contact within 0.45 Å of the covalent radii's sum that no third atom bridges at over 80°. Formation energies have the Fermi level at the method's own valence edge, and exchange atoms with H₂ molecules. They leave out what the glass itself gained, where undoing the defect shows a gain. An atom's spin or share is that in its Voronoi cell.", "charges_tried": ["+1", "0", "−1"], "site": "5 of 6", "place_angstrom": [6.61, 7.57, 8.09], "the_host_cells_atoms_by_number_of_bonds_in_r2scan": {"O": {"2": 4, "3": 64, "4": 2}, "Sn": {"5": 5, "6": 27, "7": 3}}, "structure_before_relaxing_made_from_the_r2scan_host": {"lattice_angstrom": [[10.999, 0.039, -0.393], [0.041, 11.011, -0.173], [-0.396, -0.174, 11.246]], "positions_angstrom": {"O1": [5.16, 1.58, 5.37], "O2": [10.56, 9.31, 7.0], "O3": [10.29, 1.19, 9.83], "O4": [6.79, 6.01, 6.12], "O5": [5.64, 6.59, 3.9], "O6": [10.06, 11.08, 2.39], "O7": [3.19, 2.37, 7.11], "O8": [4.18, -0.29, 0.01], "O9": [5.4, 4.5, 10.66], "O10": [1.7, 9.64, 9.45], "O11": [12.05, 3.11, 1.48], "O12": [3.47, 4.23, 0.75], "O13": [0.71, -0.47, 5.61], "O14": [5.01, 7.01, 1.04], "O15": [10.18, 3.04, 3.73], "O16": [3.31, -0.36, 6.26], "O17": [2.47, 1.65, 10.65], "O18": [0.28, 3.88, 10.77], "O19": [10.92, 8.22, 2.92], "O20": [6.05, 0.03, 3.62], "O21": [4.63, 1.61, 9.23], "O22": [2.58, 7.55, 3.49], "O23": [3.5, 5.84, 5.89], "O24": [7.61, 5.75, 9.21], "O25": [5.0, 4.12, 6.96], "O26": [7.13, 2.93, 7.79], "O27": [7.72, 1.89, 2.9], "O28": [1.8, 4.01, 5.3], "O29": [8.83, 4.14, 5.63], "O30": [1.65, 6.18, 11.36], "O31": [4.66, 9.42, 1.79], "O32": [8.1, 6.83, 0.45], "O33": [9.49, 3.71, 8.27], "O34": [7.95, 8.96, 8.23], "O35": [3.22, 4.44, 9.3], "O36": [4.24, 3.69, 3.84], "O37": [2.08, 5.08, 2.97], "O38": [7.77, 4.01, 1.56], "O39": [9.13, 8.02, 5.48], "O40": [1.6, 7.79, 5.93], "O41": [6.19, 11.22, 7.11], "O42": [0.93, 4.31, 7.7], "O43": [1.56, 1.57, 4.4], "O44": [6.83, 9.16, 5.61], "O45": [9.15, 0.39, 7.73], "O46": [7.7, 10.98, 0.9], "O47": [7.83, 8.57, 2.98], "O48": [0.97, 6.83, 8.59], "O49": [8.4, 6.04, 3.49], "O50": [4.33, 9.01, 4.5], "O51": [-0.01, 5.86, 5.43], "O52": [10.19, 6.53, 10.22], "O53": [1.21, 0.37, 1.1], "O54": [1.89, 8.91, 0.87], "O55": [4.59, 9.71, 8.84], "O56": [9.59, 6.15, 7.47], "O57": [-0.06, 1.91, 6.45], "O58": [7.27, 0.79, 9.9], "O59": [8.19, 2.99, 10.65], "O60": [1.47, 0.69, 8.34], "O61": [5.68, 2.21, 1.03], "O62": [6.97, 8.93, -0.85], "O63": [1.99, 10.18, 3.09], "O64": [9.65, 8.79, 0.7], "O65": [3.67, 1.5, 2.64], "O66": [10.3, 5.55, 1.67], "O67": [3.43, 7.5, 10.03], "O68": [6.59, 3.73, 4.27], "O69": [8.82, 11.02, 4.71], "O70": [10.29, 9.07, 9.7], "Sn71": [8.4, 3.98, 3.48], "Sn72": [6.51, 10.19, 8.89], "Sn73": [2.29, 9.3, 4.84], "Sn74": [1.85, 6.11, 4.68], "Sn75": [5.34, 10.54, 5.31], "Sn76": [7.97, 4.87, 7.37], "Sn77": [5.09, 8.84, -0.18], "Sn78": [0.31, 9.62, 1.94], "Sn79": [-0.17, 5.15, 9.22], "Sn80": [7.42, 7.38, 4.67], "Sn81": [8.59, 1.99, 8.88], "Sn82": [2.4, 3.07, 3.42], "Sn83": [10.82, 3.91, 5.6], "Sn84": [-0.12, -0.47, 9.06], "Sn85": [3.07, -0.22, 1.71], "Sn86": [10.83, 7.4, 6.47], "Sn87": [3.59, 5.68, 10.91], "Sn88": [5.25, 4.98, 5.13], "Sn89": [5.58, 2.09, 3.35], "Sn90": [7.99, 10.62, 2.82], "Sn91": [7.33, 4.84, 11.03], "Sn92": [1.1, 7.9, 10.33], "Sn93": [2.93, 4.38, 7.31], "Sn94": [3.11, 0.05, 9.41], "Sn95": [8.58, 7.84, 10.12], "Sn96": [8.66, 9.8, 6.38], "Sn97": [4.52, 3.03, -0.44], "Sn98": [9.34, 7.26, 2.1], "Sn99": [-0.47, 0.97, 4.65], "Sn100": [4.43, 7.76, 2.85], "Sn101": [1.85, 1.08, 6.4], "Sn102": [1.06, 2.13, 0.14], "Sn103": [5.31, 2.14, 7.32], "Sn104": [7.63, 1.91, 0.76], "Sn105": [12.01, 5.13, 0.87], "H106": [6.61, 7.57, 8.09]}}, "gap_in_hse06_ev": 2.3, "gap_in_r2scan_ev": 1.23, "levels": [{"charges": "+1/0", "above_valence_edge_in_hse06_ev": null, "below_conduction_edge_in_hse06_ev": null, "notes_on_hse06": ["Here there is no value, as a carrier is spread over the cell at charge 0."]}, {"charges": "0/−1", "above_valence_edge_in_hse06_ev": null, "below_conduction_edge_in_hse06_ev": null, "notes_on_hse06": ["Here there is no value, as a carrier is spread over the cell at charge 0 and −1."]}], "states_in_hse06": [{"charge": "+1", "unpaired_electrons": 0, "carriers": "on or beside the defect", "lowest_of_the_charges_tried_at_fermi_levels": "throughout the gap", "formation_energy_in_hse06_ev": -3.53, "formation_energy_in_r2scan_ev": -2.71, "correction_included_in_hse06_ev": 0.16, "bonds_of_the_added_H": "O at 0.98 Å", "unpaired_electrons_tried_in_either_method": [0], "starts": {"HSE06": 1, "r²SCAN": 20}, "largest_force_ev_per_angstrom": 0.023, "relaxed_positions_of_atoms_that_moved_over_0.15_angstrom": {"O6": [9.91, 11.13, 2.32], "O11": [12.19, 3.19, 1.46], "O12": [3.46, 4.41, 0.67], "O14": [5.1, 7.15, 1.16], "O19": [10.82, 8.4, 3.0], "O27": [7.56, 1.64, 2.55], "O30": [1.84, 6.37, 11.26], "O31": [4.54, 9.46, 2.02], "O34": [7.93, 8.9, 8.08], "O35": [3.31, 4.56, 9.26], "O37": [2.32, 5.08, 3.0], "O46": [7.03, 10.54, 0.96], "O50": [4.27, 8.89, 4.65], "O54": [1.75, 8.97, 0.88], "O55": [4.51, 9.75, 8.59], "O58": [7.28, 0.53, 9.9], "O59": [7.95, 2.8, 10.69], "O61": [5.55, 2.27, 0.83], "O62": [7.02, 8.78, -1.03], "O66": [10.7, 5.76, 1.69], "O67": [4.01, 7.74, 10.14], "O68": [6.68, 3.58, 4.27], "O70": [10.16, 9.14, 9.66], "Sn72": [6.45, 10.03, 8.72], "Sn77": [5.58, 9.08, 0.33], "Sn87": [3.77, 5.86, 10.89], "Sn92": [0.87, 7.96, 10.37], "Sn97": [4.43, 3.16, -0.58], "Sn104": [7.31, 1.52, 0.52], "Sn105": [12.36, 5.2, 0.84], "H106": [4.08, 8.13, 9.25]}}, {"charge": "0", "unpaired_electrons": 1, "carriers": "some spread over the cell", "bonds_of_the_added_H": "O at 0.98 Å", "atoms_with_most_spin": [{"atom": "Sn104", "spin": 0.04, "from_the_added_atom_angstrom": 5.7, "bonds": "O at 1.95, O at 2.06, O at 2.08, O at 2.09, O at 2.11 Å"}], "unpaired_electrons_tried_in_either_method": [1], "starts": {"HSE06": 2, "r²SCAN": 23}, "largest_force_ev_per_angstrom": 0.019, "relaxed_positions_of_atoms_that_moved_over_0.15_angstrom": {"O6": [9.9, 11.13, 2.32], "O12": [3.46, 4.41, 0.67], "O14": [5.09, 7.14, 1.15], "O19": [10.82, 8.4, 3.01], "O27": [7.57, 1.64, 2.58], "O30": [1.84, 6.37, 11.26], "O31": [4.53, 9.45, 2.02], "O34": [7.93, 8.91, 8.07], "O35": [3.3, 4.56, 9.26], "O37": [2.32, 5.08, 3.0], "O46": [7.04, 10.55, 0.96], "O50": [4.26, 8.88, 4.65], "O54": [1.75, 8.97, 0.87], "O55": [4.5, 9.74, 8.57], "O58": [7.28, 0.54, 9.9], "O59": [7.96, 2.81, 10.68], "O61": [5.56, 2.27, 0.84], "O62": [7.03, 8.78, -1.03], "O66": [10.7, 5.76, 1.7], "O67": [4.0, 7.73, 10.13], "O68": [6.67, 3.58, 4.27], "Sn72": [6.45, 10.03, 8.72], "Sn77": [5.59, 9.08, 0.33], "Sn87": [3.77, 5.86, 10.89], "Sn92": [0.87, 7.96, 10.37], "Sn97": [4.44, 3.15, -0.57], "Sn104": [7.34, 1.53, 0.54], "Sn105": [12.35, 5.2, 0.83], "H106": [4.08, 8.13, 9.24]}}, {"charge": "−1", "unpaired_electrons": 0, "carriers": "some spread over the cell", "bonds_of_the_added_H": "O at 0.98 Å", "unpaired_electrons_tried_in_either_method": [0], "starts": {"HSE06": 1, "r²SCAN": 16}, "largest_force_ev_per_angstrom": 0.039, "relaxed_positions_of_atoms_that_moved_over_0.15_angstrom": {"O6": [9.91, 11.13, 2.32], "O12": [3.46, 4.41, 0.68], "O14": [5.09, 7.13, 1.16], "O19": [10.82, 8.41, 3.01], "O27": [7.58, 1.65, 2.62], "O30": [1.85, 6.37, 11.26], "O31": [4.52, 9.45, 2.02], "O34": [7.93, 8.91, 8.06], "O35": [3.3, 4.56, 9.27], "O37": [2.33, 5.09, 3.0], "O46": [7.05, 10.55, 0.97], "O50": [4.25, 8.87, 4.65], "O54": [1.75, 8.97, 0.87], "O55": [4.5, 9.73, 8.55], "O58": [7.28, 0.56, 9.89], "O59": [7.99, 2.83, 10.68], "O61": [5.58, 2.27, 0.88], "O62": [7.04, 8.78, -1.03], "O66": [10.71, 5.76, 1.7], "O67": [4.0, 7.74, 10.13], "O68": [6.66, 3.59, 4.28], "Sn72": [6.45, 10.04, 8.73], "Sn77": [5.6, 9.08, 0.34], "Sn87": [3.78, 5.86, 10.88], "Sn92": [0.88, 7.96, 10.37], "Sn97": [4.45, 3.14, -0.54], "Sn100": [4.36, 7.71, 2.97], "Sn104": [7.37, 1.55, 0.56], "Sn105": [12.36, 5.2, 0.83], "H106": [4.09, 8.15, 9.24]}}]}